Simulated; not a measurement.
{"formula": "Sr2MnCl6", "space_group": "P2_1/c", "property": "orbital make-up of the electronic states", "method": {"name": "r²SCAN+U+rVV10 (U = 1.7 eV on Mn), with Löwdin's projections of the states", "program": "our DFT code", "known_error": "In our tests on eleven compounds of Cr to Ni, VASP's U, which acts on other orbitals than our DFT code's, gave the d states 1 to 9 points more of the valence edge, in one made the lowest empty state another band's, and moved the d states' centre up by up to 0.4 eV and the anion's p down by up to 0.6 in the five where those were compared, while another choice of orbitals often changes a share by 10 to 60% of itself."}, "notes": ["Our DFT code projects the states on free atoms' orbitals, made orthogonal by Löwdin's method, and our own script averages over energy, so counts and shares are approximate.", "A shell's centre is the mean energy of the middle 80% of its filled states, over all its element's atoms, and its marks are the means around their 10% and 90% points. Its count includes its share of the bonds, so a formally empty shell has one too.", "Energies are from the valence-band top, and states are counted down to −12 eV, or −17 for Cl 3p. A shell may have gaps between its marks, so its centre is a mean and needn't be a level. Weight in a distant band can pull a mark far out, and the centre too.", "The U lowers the filled states of the shell that it acts on and raises the empty ones, so these figures depend on its size.", "The shares of the highest filled and the lowest empty state are means over any states that are degenerate with them. Those within 0.3 eV can differ, since a flatter band nearby can outweigh that state.", "The rest of the states lies in shells that aren't named, such as most elements' outer s, or in no orbital, as between the atoms. Most metals' empty p shells aren't projected on, so their neighbours' counts and shares take in part of that weight.", "The empty d shell of Sr is projected on for the shares, and not for the counts.", "The d shell of Sr is wide enough to take in part of the neighbours' states, so its weight in the filled states can be too high.", "The remaining notes are on the crystal's structure and ground state.", "In our tests on five chlorides and bromides, the gap in r²SCAN with a U was up to 1.5 eV too narrow.", "r²SCAN+U+rVV10 can choose the wrong magnetic order, or give one to a crystal that really has none."], "values": {"filled_shells": {"Mn 3d": {"electrons_per_atom": 5.2, "centre_eV": -2.75, "lower_mark_eV": -4.0, "upper_mark_eV": -0.5}, "Cl 3p": {"electrons_per_atom": 5.7, "centre_eV": -2.33, "lower_mark_eV": -3.7, "upper_mark_eV": -1.2}}, "shares_within_0.3_eV_of_the_valence_band_top_percent": {"Cl 3p": 62, "Mn 3d": 35, "Sr 4d": 1, "the rest": 2}, "shares_within_0.3_eV_of_the_conduction_band_bottom_percent": {"Mn 3d": 83, "Sr 4d": 7, "Cl 3p": 3, "the rest": 6}, "shares_of_the_highest_filled_state_percent": {"Cl 3p": 64, "Mn 3d": 34, "Sr 4d": 1, "the rest": 1}, "shares_of_the_lowest_empty_state_percent": {"Mn 3d": 74, "Sr 4d": 15, "Cl 3p": 3, "the rest": 9}}, "structure": {"cell": {"a": 6.454, "b": 7.562, "c": 11.135, "beta": 123.82}, "sites": [["Sr", "4e", 0.2846, 0.1092, 0.7451], ["Mn", "2a", 0, 0, 0], ["Cl", "4e", 0.1395, 0.0307, 0.2562], ["Cl", "4e", 0.2144, 0.697, 0.0568], ["Cl", "4e", 0.3837, 0.1672, 0.0566]], "relaxed_in": "r²SCAN+U+rVV10 (U = 1.7 eV on Mn)", "starting_structure": "a calculated one from the Alexandria database"}, "ground_state": {"method": "r²SCAN+U+rVV10", "program": "our DFT code", "energy_above_hull_meV_per_atom": 3, "magnetic_order": "antiferromagnetic"}, "run_times": {"this_property": ["Our DFT code, r²SCAN+U+rVV10 single point with density of states, 2 runs (18 atoms, 48 k-points, 432-point k-mesh for the density of states, spin-polarised): 92 s to 2.1 min each on 16 vCPUs (AMD EPYC).", "Of these, the runs added for the analysis of the shells (methods run: r²SCAN+U+rVV10) used 34 vCPU-minutes.", "Of these, the runs added for the analysis of the band edges (methods run: r²SCAN+U+rVV10) used 25 vCPU-minutes.", "A calculation may also rest on runs that weren't added for it."]}}